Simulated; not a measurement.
{"formula": "Be3Al2Si6O18", "space_group": "P6/mcc", "property": "the elastic constants, and the bulk, shear and Young's moduli, in a hybrid", "method": {"name": "small strains in a hybrid, starting from the crystal as relaxed in PBE0", "program": "dft", "run_in": "PBE0", "as_run": ["The DFT code strained the relaxed crystal in PBE0. Its stresses are corrected for a coarse k-mesh by runs of r²SCAN."], "in_general": "The crystal is strained slightly along each independent direction, in the hybrid that relaxed it and its own magnetic order. Each cell's atoms are relaxed on a coarse k-mesh, and r²SCAN's change of stress on a fine one corrects for that, except in a magnetic or correlated insulator, or where a strain nearly closes r²SCAN's gap. The moduli are Hill's means at 0 K. The DFT code relaxes the crystal and each strained cell's atoms, and gives the stresses. Our own scripts combine them and fit the constants."}, "notes": ["The DFT code strained the relaxed crystal in PBE0. Its stresses are corrected for a coarse k-mesh by runs of r²SCAN."], "values": {"bulk_modulus_in_GPa": 186, "shear_modulus_in_GPa": 79, "Young's_modulus_in_GPa": 207}, "structure": {"cell": {"a": 9.213, "c": 9.2}, "sites": [["Be", "6f", 0.5, 0, 0.25], ["Al", "4c", "1/3", "2/3", 0.25], ["Si", "12l", 0.1155, 0.3878, 0], ["O", "12l", 0.0739, 0.7636, 0], ["O", "24m", 0.1451, 0.4988, 0.1455]], "relaxed_in": "PBE0", "starting_structure": "a measured one from the Crystallography Open Database"}, "notes_on_the_results": {"notes": ["Elastic constants in GPa (atoms relaxed under strains of about 1%, x along a and y in the plane of a and b): C₁₁ = 313, C₁₂ = 133, C₁₃ = 124, C₃₃ = 290, C₄₄ = 65.6.", "A polycrystal, by Hill's mean: bulk modulus 186 GPa, shear modulus 78.9 GPa, Young's modulus 207 GPa, Poisson's ratio 0.31.", "Held at the hybrid's lattice and not its own, and with its atoms relaxed, r²SCAN gives a bulk modulus of 187 GPa and a shear modulus of 79.0 GPa."]}, "run_times": {"this_calculation": ["r²SCAN relaxation in a fixed cell for the elastic constants, 5 runs (58 atoms, 4×4×4 k-mesh): from 37 s (3 steps) to 3.6 min (7 steps) on 16 vCPUs, summing to 8.4 min.", "PBE0 relaxation in a fixed cell for the elastic constants, 2 runs (58 atoms, 2×2×2 k-mesh, 3 steps): 4.4 to 5.6 min each on 16 vCPUs (Intel Xeon).", "PBE0 relaxation in a fixed cell for the elastic constants, 2 runs (58 atoms, 2×2×2 k-mesh): 3.6 min (3 steps) and 3.9 min (5 steps) on 32 vCPUs.", "r²SCAN single point for the elastic constants, 4 runs (58 atoms, 2×2×2 k-mesh): 13 to 18 s each on 4 vCPUs (AMD EPYC), summing to 63 s.", "r²SCAN single point for the elastic constants, 4 runs (58 atoms, 4×4×4 k-mesh): 13 to 28 s each on 16 vCPUs, summing to 70 s.", "Together these used 9.3 vCPU-hours."]}}